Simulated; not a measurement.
{"formula": "ScMg2", "space_group": "I4_1/amd", "property": "magnetic ground state among collinear orders", "method": {"name": "r²SCAN", "program": "dft", "known_error": "On metals with no moment on V to Ni or in an f shell in our tests, it told rightly whether a magnet has a net moment or is an antiferromagnet in 4 of 7, gave moments to 7 of 18 that have no magnetic order, and made weak magnets' moments several times too large. Its competing phases and elements may have used any of our builds. Put on one zero, their energies agreed within 0.13 meV per atom in nine of ten, but about one magnetic run in fifty ended in another state."}, "notes": ["The moments are spins alone, and a site's is that within a sphere whose radius is about 0.4 of its atom's shortest bond."], "caution": "Some of these results are doubtful; see the notes after them.", "values": {"magnetic_order": "antiferromagnetic", "kind_of_order_is_decided_in_this_method": true, "net_moment_μB_per_formula_unit": 0.0, "site_moments_μB": {"Sc": [0.45, -0.45]}, "list_of_orders": [{"order": "the ground state's order (spins opposed in half of the Sc–Sc pairs at 3.22 Å and all at 4.46 Å)", "energy_meV_per_magnetic_atom": -9.7}, {"order": "spins opposed in none of the Sc–Sc pairs at 3.22 Å and all at 4.46 Å (0.3 μB on Sc)", "energy_meV_per_magnetic_atom": -3.4}, {"order": "parallel spins (0.1 μB on Sc)", "energy_meV_per_magnetic_atom": -0.9}, {"order": "no moments", "energy_meV_per_magnetic_atom": 0}]}, "structure": {"origin_choice": 2, "cell": {"a": 4.515, "c": 27.33}, "sites": [["Sc", "8e", 0, 0.25, 0.2922], ["Mg", "8e", 0, 0.25, 0.1263], ["Mg", "8e", 0, 0.25, 0.7916]], "relaxed_in": "r²SCAN", "starting_structure": "a calculated one from the Alexandria database"}, "ground_state": {"method": "r²SCAN", "program": "dft", "energy_above_hull_meV_per_atom": 20}, "notes_on_the_results": {"notes": ["By their coarse meshes of k-points, the list's energies can be several meV off.", "Another structure of this formula, one built by analogy in space group I4/mmm, lies 14 meV per atom below the crystal.", "Spins are opposed in half of the Sc–Sc pairs at 3.23 Å and in all at 4.52 Å. DFT often gives a metal weak moments that the real one lacks, so this one's may not be real.", "This is the lowest state found from ten collinear starts. The list's distances and energies, per Sc, are from rougher runs with fewer k-points, on the structure to which parallel spins first relaxed. With the two compared states relaxed and with the full k-points, this state lies 13.4 meV per Sc below the state without moments.", "In its magnetic order, a distortion strains the crystal by up to 0.4% and shifts atoms by up to 0.02 Å, which is averaged out in the structure that is given."]}}